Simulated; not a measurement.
{"formula": "Tl2O3", "space_group": "Ia-3", "property": "orbital make-up of the electronic states", "method": {"name": "r²SCAN, with Löwdin's projections of the states", "program": "our DFT code", "known_error": "In our tests on 61 crystals, our DFT code and VASP agreed within 0.05 eV on a centre and 1 point on a share nine times in ten, but another choice of orbitals often changes a share by 10 to 60% of itself, and typically moves a centre by 0.1 eV, or by 0.3 for an early metal's d and 0.7 for a metal's p."}, "notes": ["Our DFT code projects the states on free atoms' orbitals, made orthogonal by Löwdin's method, and our own script averages over energy, so counts and shares are approximate.", "A shell's centre is the mean energy of the middle 80% of its filled states, over all its element's atoms, and its marks are the means around their 10% and 90% points. Its count includes its share of the bonds, so a formally empty shell has one too.", "What a shell has below the lowest energy that is counted, as in the 2s bands of N, O and F, is left out, so its count can be short.", "Energies are from the Fermi level, and states are counted down to −12 eV, or −17 for Tl 6s. A shell may have gaps between its marks, so its centre is a mean and needn't be a level. Weight in a distant band can pull a mark far out, and the centre too.", "Densities of states are of both spins, and are converged to about 5%, except beside narrow peaks and in dips. Those at the Fermi level are averaged over about 0.1 eV, so beside a steep edge they take in its tail.", "The rest of the states lies in shells that aren't named, such as most elements' outer s, or in no orbital, as between the atoms.", "These states are calculated without spin–orbit coupling, which would split Tl 6p."], "caution": "The crystal's structure or ground state is in some doubt; see the notes after the results.", "values": {"filled_shells": {"Tl 6s": {"electrons_per_atom": 0.8, "centre_eV": -5.04, "lower_mark_eV": -5.8, "upper_mark_eV": -3.5}, "Tl 6p": {"electrons_per_atom": 0.7, "centre_eV": -2.59, "lower_mark_eV": -5.6, "upper_mark_eV": -1.2}, "O 2p": {"electrons_per_atom": 4.9, "centre_eV": -2.03, "lower_mark_eV": -5.8, "upper_mark_eV": -0.3}}, "states_at_the_fermi_level_per_eV_per_atom": null, "mean_states_per_eV_per_atom_in_ranges_from_the_fermi_level": {"−1.5 to 0 eV": 0.91, "−0.3 to 0 eV": 1.21, "0 to 0.3 eV": 0.008, "0 to 1.5 eV": 0.017}, "shares_at_the_fermi_level_percent": {"O 2p": 91, "the rest": 8}, "states_at_the_fermi_level_per_eV_per_atom_of_its_element": null}, "structure": {"cell": {"a": 10.604}, "sites": [["Tl", "8a", 0, 0, 0], ["Tl", "24d", 0.2831, 0, 0.25], ["O", "48e", 0.0958, 0.1387, 0.6329]], "relaxed_in": "r²SCAN", "starting_structure": "a measured one from the Crystallography Open Database"}, "ground_state": {"method": "r²SCAN", "program": "our DFT code", "energy_above_hull_meV_per_atom": 0, "magnetic_order": "none"}, "notes_on_the_results": {"notes": ["No value is given for the states at the Fermi level, since the states vary too steeply with energy there for an average to describe them.", "Within 1.5 eV of the Fermi level the density of states, per eV and atom and averaged over about 0.1 eV, is highest (1.43) at −0.20 eV. It stays above half of that from −0.68 to −0.03 eV. Within 1.5 eV of the Fermi level it is lowest (0.008) at +0.25 eV.", "The remaining notes are on the crystal's structure and ground state.", "Only estimates put some other structures of this formula higher, so one may still be lower. They rest partly on a stored DFT result in ABINIT's r²SCAN, shifted by a fit to the scale of our DFT code's r²SCAN, and partly on a structure that a learned potential relaxed, and DFT didn't.", "The ground state's bands, in r²SCAN, touch or overlap only slightly, and that functional can close a real gap."]}, "run_times": {"this_property": ["Our DFT code, r²SCAN single point with density of states (40 atoms, 5×5×5 k-mesh, 9×9×9 k-mesh for the density of states): 54 s on 16 vCPUs (AMD EPYC)."]}}